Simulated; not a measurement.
{"formula": "LaInO3", "space_group": "Pnma", "property": "relaxed structure and ground state", "method": {"name": "MS2", "program": "VASP 6.6.1", "in_general": "The crystal is relaxed with density functional theory in VASP, a plane-wave PAW code, using MS2, a meta-GGA functional, with spin. DFT starts from a learned potential's guess (PET-MAD or PET-OMat) where that lies near the starting structure, and from the starting structure too where the guess goes far. A few collinear magnetic orders are tried wherever a moment survives, and the relaxation keeps the starting symmetry unless such an order lowers it. All this is at 0 K, for perfectly ordered crystals, without zero-point energy, spin–orbit coupling, a Hubbard U or long-range dispersion forces. VASP gives the energies, forces and stresses, and our own optimiser moves the atoms and the cell, with the stress corrected for the finite cutoff. In our tests, runs on one structure settled in states up to 0.17 eV per atom apart, and volumes were up to 8% too small."}, "values": {"volume_Å3_per_atom": 13.99, "density_g_per_cm3": 7.16, "formation_energy_eV_per_atom": -2.57, "band_gap_eV": 2.96, "least_direct_gap_eV": 2.96, "magnetic_order": "none"}, "structure": {"cell": {"a": 5.939, "b": 8.245, "c": 5.714}, "sites": [["La", "4c", 0.0541, 0.25, 0.4834], ["In", "4a", 0, 0, 0], ["O", "4c", 0.4528, 0.25, 0.6165], ["O", "8d", 0.1977, 0.5619, 0.6955]], "relaxed_in": "MS2", "starting_structure": "a measured one from the Crystallography Open Database", "before_relaxation": {"space_group": "Pnma", "cell": {"a": 5.94, "b": 8.216, "c": 5.723}, "sites": [["La", "4c", 0.0551, 0.25, 0.4831], ["In", "4a", 0, 0, 0], ["O", "4c", 0.471, 0.25, 0.615], ["O", "8d", 0.209, 0.5623, 0.692]]}}, "measured": ["Measured at 295 K: a = 5.940 Å, b = 8.216 Å and c = 5.723 Å (Park et al., Acta Crystallographica C, 2003; COD 2013696). The relaxed volume is 0.2% larger. In the measured cell, the relaxed fractional coordinates put every atom within 0.11 Å of its measured place."], "notes_on_the_results": {"notes": ["Relaxed LaInO₃: space group Pnma, 20 atoms in the primitive cell, 13.99 Å³ per atom, 7.16 g/cm³", "Neighbours: La has 8 O at 2.36 to 2.97 Å [1 more O at 3.48 Å]. In has 6 O (2 at 2.16 and 4 at 2.18 Å) [InO₆ octahedron]. O1 has 2 In at 2.18 Å and 2 La at 2.36 and 2.49 Å. O2 has 2 In at 2.16 and 2.18 Å and 3 La (1 at 2.39, 1 at 2.70 and 1 at 2.97 Å). The shortest La–In distance is 3.36 Å and La–La 3.99 Å.", "Formation energy: −2.570 eV per atom, from double hcp La (space group P6_3/mmc), tetragonal In (space group I4/mmm) and O₂ molecules.", "Magnetism: no moments survive from a start with parallel spins.", "Band gap (MS2): 2.96 eV, direct, at Γ."]}, "run_times": {"this_calculation": ["VASP, MS2 single point, 2 runs (20 atoms): 15 min (24 k-points, spin-polarised, light settings) and 17 min (72 k-points) on 4 vCPUs (AMD EPYC).", "The learned potential PET-OMat, finite-difference Hessian to precondition DFT's relaxation (20 atoms): 11 s on 4 vCPUs (AMD EPYC).", "VASP, MS2 relaxation (20 atoms, 24 k-points, 4 steps): 11 min on 16 vCPUs (AMD EPYC).", "VASP, MS2 single point with band energies (20 atoms, 36 k-points, bands at 76 k-points): 46 min on 16 vCPUs (AMD EPYC).", "Together these used 17 vCPU-hours."]}}